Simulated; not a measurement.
{"formula": "AuAsF6", "space_group": "F-43m", "property": "band gap", "method": {"name": "HSE06, without phonons or spin–orbit coupling, but for the values that name the coupling", "program": "dft", "known_error": "In our tests on 150 semiconductors to which it gave 1 to 4 eV, HSE06 missed the measured gap by 0.3 eV on average, and was up to about 1 eV too narrow in ionic ones."}, "notes": ["The change that spin–orbit coupling makes to the gap is from HSE06 made self-consistent with it.", "In our tests on 16 gaps under 4 eV, HSE06 with the coupling was 0.2 eV narrower than measured on average, and it can be 1 eV narrower in an ionic crystal."], "values": {"band_gap_eV": 3.09, "gap_type": "indirect", "valence_top_at": "W", "conduction_bottom_at": "Γ", "least_direct_gap_eV": 3.66, "least_direct_gap_at": "Γ", "band_gap_with_spin_orbit_eV": 2.52, "least_direct_gap_with_spin_orbit_eV": 3.03}, "structure": {"cell": {"a": 7.82}, "sites": [["Au", "4a", 0, 0, 0], ["As", "4c", 0.25, 0.25, 0.25], ["F", "24g", 0.0271, 0.25, 0.25]], "relaxed_in": "r²SCAN", "starting_structure": "a calculated one from the Open Quantum Materials Database"}, "ground_state": {"method": "r²SCAN", "program": "dft", "energy_above_hull_meV_per_atom": 83, "band_gap_eV": 1.54, "band_gap_with_spin_orbit_eV": 0.99, "magnetic_order": "none"}, "run_times": {"this_property": ["HSE06 single point (8 atoms, 4×4×4 k-mesh): 10 s on 16 vCPUs (AMD EPYC).", "HSE06 single point with band energies (8 atoms, 3×3×3 k-mesh, bands at 2 k-points): 8 s on 16 vCPUs (AMD EPYC).", "HSE06+SOC single point with band energies (8 atoms, 3×3×3 k-mesh, bands at 2 k-points): 37 s on 16 vCPUs (AMD EPYC).", "Together these used 15 vCPU-minutes."]}}